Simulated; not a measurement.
{"formula": "C12H16Cs2N12O16Zn", "space_group": "C2/m", "property": "spin–orbit splittings at the band edges", "method": {"name": "r²SCAN with spin–orbit coupling", "program": "dft", "known_error": "In our tests on 11 semiconductors with no atom heavier than tellurium, r²SCAN's split-off energies were typically 5% under the measured ones (in Carrier and Wei, arXiv:cond-mat/0403409), while its gaps are usually too narrow, and its spin splittings have had only one test against measurement (Sakano et al., arXiv:1205.3005)."}, "notes": ["The bands, and so the gap, were made self-consistent with spin–orbit coupling, with no atom moved.", "The crystal has an inversion, which with time reversal keeps every level twofold, so no band's spins are split.", "The remaining notes are on the crystal's structure and ground state.", "The gap in r²SCAN+rVV10 is typically 20 to 30% too narrow, by our tests."], "structure": {"cell": {"a": 11.307, "b": 16.412, "c": 6.831, "beta": 104.55}, "sites": [["Cs", "4i", 0.3326, 0, 0.6688], ["Zn", "2a", 0, 0, 0], ["C", "4g", 0, 0.3073, 0], ["C", "4h", 0, 0.318, 0.5], ["C", "8j", 0.0998, 0.1882, 0.6025], ["C", "8j", 0.1011, 0.1774, 0.0959], ["O", "4g", 0, 0.3817, 0], ["O", "4h", 0, 0.3925, 0.5], ["O", "4i", 0.0601, 0, 0.3169], ["O", "4i", 0.1858, 0, -0.0003], ["O", "8j", 0.1934, 0.1537, 0.7016], ["O", "8j", 0.1974, 0.1431, 0.1877], ["N", "4g", 0, 0.1355, 0], ["N", "4h", 0, 0.1466, 0.5], ["N", "8j", 0.0982, 0.2726, 0.5988], ["N", "8j", 0.0992, 0.2615, 0.0948], ["H", "8j", 0.0334, 0.0488, 0.3778], ["H", "8j", 0.1747, 0.3038, 0.6781], ["H", "8j", 0.1781, 0.2923, 0.1678], ["H", "8j", 0.2111, 0.0484, 0.0847]], "relaxed_in": "r²SCAN+rVV10", "starting_structure": "a measured one from the Crystallography Open Database"}, "values": {"r²SCAN_gap_without_the_coupling_eV": 5.01, "r²SCAN_gap_with_the_coupling_eV": 5.01, "valence_top_at": "Γ", "conduction_bottom_at": "Γ", "valence_spin_splitting_meV": 0, "valence_spin_splitting_coefficient_α_eV_Å": 0, "conduction_spin_splitting_meV": 0, "conduction_spin_splitting_coefficient_α_eV_Å": 0}, "ground_state": {"method": "r²SCAN+rVV10", "program": "dft", "energy_above_hull_meV_per_atom": 4, "magnetic_order": "none"}, "notes_on_the_results": {"notes": ["Without the coupling, neither edge is a threefold level that lies clear of the other bands, so no split-off energy is given."]}, "run_times": {"this_property": ["r²SCAN single point, 2 runs (59 atoms): 8 s (16 k-points) and 18 s (80 k-points) on 16 vCPUs (AMD EPYC).", "r²SCAN single point with band energies, 2 runs (59 atoms, 16 k-points): 6 s (bands at 5 k-points) and 21 s (bands at 50 k-points) on 16 vCPUs (AMD EPYC).", "r²SCAN+SOC single point with band energies (59 atoms, 16 k-points, with a search for the band edges over many further k-points): 24 s on 16 vCPUs (AMD EPYC).", "Together these used 21 vCPU-minutes."]}}